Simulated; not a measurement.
{"formula": "CdBeBr4", "space_group": "P-42c", "property": "electric field gradients and quadrupole couplings", "method": {"name": "r²SCAN+rVV10", "program": "dft", "known_error": "In our tests on 74 crystals, 83 quadrupole couplings of various elements lay typically 10% from the measured ones, and within 25% four times in five, though small ones can be far off."}, "notes": ["The gradients are for atoms at rest. Vzz is the tensor's principal value of largest size. A coupling is the size of eQVzz/h, for the isotope's tabulated quadrupole moment Q (Stone, IAEA, INDC(NDS)-0833, 2021).", "The remaining notes are on the crystal's structure and ground state.", "The gap of a halide in r²SCAN+rVV10 is typically 25 to 35% too narrow, by our tests."], "caution": "Some of these results are doubtful; see the notes after them.", "structure": {"cell": {"a": 5.807, "c": 10.43}, "sites": [["Cd", "2e", 0, 0, 0], ["Be", "2b", 0.5, 0, 0.25], ["Br", "8n", 0.2392, 0.2914, 0.636]], "relaxed_in": "r²SCAN+rVV10", "starting_structure": "a calculated one, made by putting other elements into a structure from the Materials Project or the Crystallography Open Database and relaxing it with the learned potential PET-OMat"}, "values": {"sites": {"Cd": {"Vzz_1e21_V_per_m2": 1.12, "asymmetry": 0.0}, "Be": {"Vzz_1e21_V_per_m2": 0.031, "asymmetry": 0.98, "isotope": "9Be", "quadrupole_coupling_size_MHz": 0.04, "highest_NQR_line_MHz": 0.023}, "Br": {"Vzz_1e21_V_per_m2": -23.5, "asymmetry": 0.82, "Vzz_axis": "at 89° to its shortest bond (to Be)", "isotope": "79Br", "quadrupole_coupling_size_MHz": 175, "highest_NQR_line_MHz": 96.8}}}, "ground_state": {"method": "r²SCAN+rVV10", "program": "dft", "energy_above_hull_meV_per_atom": 40, "magnetic_order": "none"}, "notes_on_the_results": {"notes": ["By Löwdin's projections, Br's p orbital along the axis of Vzz holds 1.93 electrons, and the two across it 1.74 each on average. These counts move charge from anions to cations, so they compare only between sites with like neighbours, and to about 0.03 electron. In our tests an imbalance of under 0.2 electron followed the gradient poorly.", "Where the asymmetry is near 1, Vzz's sign and axis say little."]}, "run_times": {"this_property": ["r²SCAN+rVV10 single point with electric field gradients (12 atoms, 128 k-points): 29 s on 4 vCPUs (Intel Xeon).", "r²SCAN+rVV10 single point (12 atoms, 128 k-points): 40 s on 4 vCPUs (Intel Xeon).", "Together these used 4.6 vCPU-minutes."]}}